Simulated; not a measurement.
{"formula": "MgCd3Te4", "space_group": "I-42m", "property": "electronic permittivity and Born charges", "method": {"name": "HSE06 perturbation theory, with the ions held, on the structure from r²SCAN+rVV10", "program": "dft", "known_error": "In our tests of HSE06 on 19 crystals without moments, the electronic permittivity was typically 2% from the measured one, and at worst 35% too low."}, "notes": ["Those differ slightly, which adds to the error of any difference between the runs, and can by itself fail a check.", "The indices and the reflectance, at normal incidence, hold well below the gap and above the vibrations, and the polarisability is by Clausius and Mossotti's relation. A single permittivity is a mean over directions, and the single index and the reflectance follow from the mean electronic permittivity. The principal indices are listed lowest first, and the birefringence is their spread.", "Tensors have x along a and y in the plane of a and b, and a Born tensor is that of the atom at its site's listed position, with a row for each direction of the field. An element's sites are numbered in the structure's order.", "The structure's stability wasn't tested in HSE06.", "The values leave out spin–orbit coupling.", "The remaining notes are on the crystal's structure and ground state.", "The gap in r²SCAN+rVV10 is typically 20 to 30% too narrow, by our tests.", "With spin–orbit coupling a gap in r²SCAN+rVV10 is usually too narrow, so it needn't be nearer the real one than the gap without."], "caution": "Some of these results are doubtful; see the notes after them.", "values": {"electronic_permittivity": 6.41, "refractive_index": 2.53, "principal_refractive_indices": [2.53, 2.532, 2.532], "birefringence": 0.002, "reflectance_below_the_gap": 0.188, "electronic_polarisability_Å3_per_formula_unit": 42.1, "electronic_permittivity_tensor": [[6.41, 0, 0], [0, 6.41, 0], [0, 0, 6.4]], "born_charges_e": [{"site": "Mg", "mean": 1.93}, {"site": "Cd1", "mean": 2.17, "tensor": [[2.13, 0, 0], [0, 2.13, 0], [0, 0, 2.27]]}, {"site": "Cd2", "mean": 2.18, "tensor": [[2.21, -0.15, 0], [0.15, 2.21, 0], [0, 0, 2.13]]}, {"site": "Te", "mean": -2.12, "tensor": [[-2.12, 0.05, 0], [0.05, -2.12, 0], [0, 0, -2.12]]}]}, "structure": {"cell": {"a": 6.497, "c": 12.993}, "sites": [["Mg", "2a", 0, 0, 0], ["Cd", "2b", 0, 0, 0.5], ["Cd", "4d", 0, 0.5, 0.25], ["Te", "8i", 0.2472, 0.2472, 0.1237]], "relaxed_in": "r²SCAN+rVV10", "starting_structure": "a calculated one from the Alexandria database"}, "ground_state": {"method": "r²SCAN+rVV10", "program": "dft", "energy_above_hull_meV_per_atom": 2, "magnetic_order": "none"}, "notes_on_the_results": {"notes": ["The field's k-mesh was a little too coarse. So HSE06's response is corrected by two thirds of the change that r²SCAN shows from that mesh to a converged one, since HSE06's electronic permittivity changed by about that share in our tests. Uncorrected, the mean electronic permittivity is 6.32."]}, "run_times": {"this_property": ["HSE06 single point (8 atoms, 16 k-points): 17 s on 16 vCPUs (AMD EPYC).", "HSE06 DFPT permittivity and Born charges with their ground state (8 atoms, 16 k-points): 7.2 min on 16 vCPUs (AMD EPYC).", "HSE06 DFPT permittivity and Born charges with their ground state (8 atoms, 75 k-points): 18 min on 32 vCPUs (AMD EPYC).", "r²SCAN DFPT permittivity and Born charges with their ground state (8 atoms, 16 k-points): 84 s on 4 vCPUs (AMD EPYC).", "r²SCAN DFPT permittivity and Born charges with their ground state (8 atoms, 75 k-points): 83 s on 16 vCPUs (AMD EPYC).", "r²SCAN DFPT permittivity and Born charges with their ground state (8 atoms, 75 k-points, 7×7×7 k-mesh for the density and further k-points of its own for the field's response): 45 s on 16 vCPUs (AMD EPYC).", "Together these used 12 vCPU-hours."]}}